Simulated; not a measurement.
{"formula": "MgTaPd4", "space_group": "C2/m", "property": "relaxed structure and formation energy", "method": {"name": "r²SCAN", "program": "dft", "known_error": "On alloys and other crystals with few anions or none in our tests, it missed measured formation enthalpies by 0.05 eV per atom and volumes by 1.5% on average. Its competing phases and elements may have used any of our builds. Put on one zero, their energies agreed within 0.13 meV per atom in nine of ten, but about one magnetic run in fifty ended in another state."}, "notes": ["A learned potential took the relaxation's first steps, and DFT finished it. No distortion of lower symmetry was looked for, except any that an order of spins or orbitals brings, so the crystal may be unstable against one.", "The values with spin–orbit coupling rest on a further run, with no atom moved. All the others leave it out.", "The hull is built from a list of measured and predicted phases of these elements, in the same method. Most of those were relaxed by a learned potential and then loosely by DFT, which in a few left the potential's cell as it was.", "In our tests the cohesive energies of 22 transition metals missed by 0.4 eV per atom on average, and a compound carries its elements' errors in proportion.", "The states at the Fermi level are averaged over about 0.1 eV.", "A label such as Pd1 counts that element's sites, in the structure's order.", "The formation energy is relative to hcp Mg, bcc Ta and fcc Pd (ferromagnetic in r²SCAN, unlike the real metal; the moments lower that metal by about 10 meV per Pd atom).", "Our list of phases has no other structure of this formula, so none was compared."], "structure": {"cell": {"a": 9.381, "b": 2.871, "c": 7.567, "beta": 113.85}, "sites": [["Mg", "2a", 0, 0, 0], ["Ta", "2c", 0, 0, 0.5], ["Pd", "4i", 0.3336, 0, 0.6654], ["Pd", "4i", 0.3378, 0, 0.1695]], "relaxed_in": "r²SCAN", "before_relaxation": {"source": "a calculated one from the Alexandria database", "space_group": "C2/m", "cell": {"a": 9.422, "b": 2.894, "c": 7.675, "beta": 113.96}, "sites": [["Mg", "2a", 0, 0, 0], ["Ta", "2c", 0, 0, 0.5], ["Pd", "4i", 0.3336, 0, 0.6654], ["Pd", "4i", 0.3376, 0, 0.1695]]}}, "values": {"formation_energy_eV_per_atom": -0.473, "energy_above_hull_meV_per_atom": 87, "cohesive_energy_eV_per_atom": 4.82, "band_gap_eV": 0.0, "states_at_fermi_level_per_eV_per_atom": 0.48, "unenhanced_sommerfeld_coefficient_mJ_per_K2_per_mol_of_atoms": 1.13, "density_g_per_cm3": 11.24, "volume_Å3_per_atom": 15.53, "magnetic_order": "none", "formation_energy_with_spin_orbit_eV_per_atom": -0.471, "band_gap_with_spin_orbit_eV": 0.0, "states_at_fermi_level_with_spin_orbit_per_eV_per_atom": 0.49, "dimensions_of_bonding": 3, "is_polar": false, "nearest_neighbours_Å": {"Ta–Pd": 2.75, "Mg–Pd": 2.76, "Pd–Pd": 2.76}, "neighbours": {"Mg": "10 Pd (4 at 2.76, 4 at 2.78 and 2 at 2.90 Å) and 2 Mg at 2.87 Å [cuboctahedron]", "Ta": "10 Pd (4 at 2.75, 4 at 2.77 and 2 at 2.86 Å) and 2 Ta at 2.87 Å [cuboctahedron]", "Pd1": "7 Pd at 2.76 to 2.87 Å, 3 Ta (2 at 2.77 and 1 at 2.86 Å) and 2 Mg at 2.78 Å [cuboctahedron]", "Pd2": "2 Ta at 2.75 Å, 3 Mg (2 at 2.76 and 1 at 2.90 Å) and 7 Pd (2 at 2.80, 3 at 2.82 and 2 at 2.87 Å) [cuboctahedron]"}, "shortest_distances_of_other_pairs_Å": {"Mg–Ta": 3.78}, "lowest_mixture_of_other_formulas": [{"formula": "TaPd3", "space_group": "I4/mmm", "share_of_atoms": 0.667, "formation_energy_eV_per_atom": -0.481, "structure_is_from": "the Materials Project"}, {"formula": "MgPd", "space_group": "Pm-3m", "share_of_atoms": 0.333, "formation_energy_eV_per_atom": -0.717, "structure_is_from": "the Materials Project"}], "energy_above_that_mixture_meV_per_atom": 87}, "notes_on_the_results": {"notes": ["No lower state came from starting with parallel or opposed spins."]}, "run_times": {"relaxation_and_ground_state": ["The learned potential PET-MAD, first guess at the structure, which DFT may not use (6 atoms): 10 s on 4 vCPUs (AMD EPYC).", "r²SCAN single point, 7 runs (6 atoms): from 12 s (108 k-points, spin-polarised) to 28 s (400 k-points, spin-polarised, light settings) on 4 vCPUs, summing to 2.1 min.", "r²SCAN single point, 4 runs (12 atoms, spin-polarised, light settings): from 7 s to 29 s (both of those: 200 k-points) on 16 vCPUs, summing to 73 s.", "r²SCAN relaxation, 2 runs (6 atoms): 13 s (972 k-points, 4 steps) and 14 s (432 k-points, 7 steps) on 16 vCPUs (Intel Xeon).", "r²SCAN single point with band energies (6 atoms, 525 k-points, bands at 614 k-points): 14 s on 16 vCPUs (Intel Xeon).", "r²SCAN single point with density of states (6 atoms, 225 k-points, 1,800-point k-mesh for the density of states): 8 s on 16 vCPUs (Intel Xeon).", "r²SCAN+SOC single point with density of states (6 atoms, 225 k-points, 1,800-point k-mesh for the density of states): 31 s on 16 vCPUs (Intel Xeon).", "Together these used 50 vCPU-minutes."]}}